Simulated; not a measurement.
{"formula": "NbVIrPt", "space_group": "Pmmm", "property": "magnetic ground state among collinear orders", "method": {"name": "r²SCAN", "program": "dft", "known_error": "On metals of V to Ni other than oxides and halides in our tests, it told rightly whether a magnet has a net moment or is an antiferromagnet in 82 of 96, made strong magnets' net moments 14% too large on average, and gave moments to 13 of 22 that have no magnetic order. Its competing phases and elements may have used any of our builds. Put on one zero, their energies agreed within 0.13 meV per atom in nine of ten, but about one magnetic run in fifty ended in another state."}, "notes": ["The moments are spins alone, and a site's is that within a sphere whose radius is about 0.4 of its atom's shortest bond.", "The values with spin–orbit coupling rest on a further run, with no atom moved and the spins started along c. All the others leave it out.", "Plain r²SCAN's moments in the antiferromagnetic metals that we tested were about right where the measured ones are large, but 1 to 2 μB too high where those are about 2 μB or less. Plain r²SCAN also gives moments, small or large, to many metals that have no magnetic order."], "caution": "Some of these results are doubtful; see the notes after them.", "values": {"magnetic_order": "antiferromagnetic", "kind_of_order_is_decided_in_this_method": true, "net_moment_μB_per_formula_unit": 0.0, "site_moments_μB": {"V": [1.29, -1.29]}, "with_spin_orbit": {"sizes_of_spin_moments_μB": {"V": 1.31}}, "without_it_on_the_same_k_points": {"sizes_of_spin_moments_μB": {"V": 1.3}}, "list_of_orders": [{"order": "spins opposed in half of the V–V pairs at 3.89 Å and all at 3.93 Å", "energy_meV_per_magnetic_atom": -33}, {"order": "the ground state's order (spins opposed in all of the V–V pairs at 3.89 Å and none at 3.93 Å)", "energy_meV_per_magnetic_atom": -31}, {"order": "spins opposed in 3/4 of the V–V pairs at 3.89 Å and none at 3.93 Å", "energy_meV_per_magnetic_atom": -29}, {"order": "spins opposed in none of the V–V pairs at 3.89 Å and all at 3.93 Å", "energy_meV_per_magnetic_atom": -23}, {"order": "no moments", "energy_meV_per_magnetic_atom": 0}]}, "structure": {"cell": {"a": 3.896, "b": 3.889, "c": 3.975}, "sites": [["Nb", "1a", 0, 0, 0], ["V", "1d", 0.5, 0, 0.5], ["Ir", "1f", 0.5, 0.5, 0], ["Pt", "1g", 0, 0.5, 0.5]], "relaxed_in": "r²SCAN", "starting_structure": "a calculated one from the Alexandria database"}, "ground_state": {"method": "r²SCAN", "program": "dft", "energy_above_hull_meV_per_atom": 35}, "notes_on_the_results": {"notes": ["By their coarse meshes of k-points, the list's energies can be several meV off.", "Spins are opposed in all of the V–V pairs at 3.89 Å and in none at 3.97 Å. The spins form alternating (110) layers, 2.8 Å apart. Only some starts reach its moments, and DFT often gives such a metal moments that the real one lacks, so this one's may not be real.", "This is the lowest state found from 12 collinear starts. The list's distances and energies, per V, are from rougher runs with fewer k-points, on the structure relaxed from parallel spins. With the two compared states relaxed and with the full k-points, this state lies 41 meV per V below the state without moments. The order that is lowest in the list ends 1.2 meV per V above this one. The list leaves out further states, from −15.2 up."]}}